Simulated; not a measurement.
{"formula": "HfO2", "space_group": "P2_1/c", "property": "a dopant's or impurity's charge states, levels and formation energy", "of": {"defect": "Nb on Hf's site"}, "series": ["Guests on Hf's site in HfO2 (P2_1/c)", "Nb on Hf's site in different crystals"], "results": {"r²SCAN": {"method": {"name": "r²SCAN supercell at one k-point, searched from several starting structures in PBEsol, corrected for its size, and set against HSE06's band edges, with the energies of the states that are stable or nearly so from a larger supercell of 144 atoms", "program": "VASP 6.6.1 for the supercells and the alignment of the band edges, and our DFT code for the host's permittivities, gap in HSE06 and competing phases, with our own scripts for the search, the relaxations and the size correction", "known_error": "As it's run here, against 33 measured levels of 4d and 5d metals on a site (21 in Si or Ge), this method was 0.18 eV off on average, or 14% of the gap (35% at worst), and mostly too high, where guessing mid-gap is 26% off. Any that it didn't find in the gap (5) count as at its edge. That passed our mark. As it's run here, 16 levels of single donors were 0.12 eV from measured ones on average, or 39% of their mean depth. It gave no value for 4 more, which may be the harder ones. The tests of the method as it's run here weren't blind: the calculation, and our rules for which values count, were refined after results on those cases had been seen, though nothing was fitted to them. With earlier builds and no larger supercell, a blind test missed our pass mark on 20 donors, whose depths were 0.15 eV from measured ones on average (75% of the mean depth). Formation energies were checked only for 8 interstitial 3d metals in Si, and were 0.43 eV (16%) from measured ones on average, and mostly too low.", "formation_energies": "They are VASP's, all lowered by 0.28 eV, which is our DFT code's difference from it on single points at a charge of +1, each with its own elements. That is because VASP's PAW files here are lighter. At a charge of −2 the shifted energy still lies about 0.15 eV below our DFT code's."}, "values": {"host_band_gap_in_HSE06_eV": 5.68, "stable_charges": [1, 0, -1, -2], "transition_levels": [{"charges": "+1/0", "above_valence_band_eV": 3.78, "below_conduction_band_eV": 1.9}, {"charges": "0/-1", "above_valence_band_eV": 4.39, "below_conduction_band_eV": 1.29}, {"charges": "-1/-2", "above_valence_band_eV": 5.66, "below_conduction_band_eV": 0.03}], "formation_energy_with_fermi_level_at_valence_band_top_eV": {"+1": -3.41, "0": 0.38, "-1": 4.77, "-2": 10.42, "-3": 16.31}, "formation_energy_with_fermi_level_in_mid_gap_eV": -0.56, "growth_for_these_energies": {"favours_the_defect": "most", "chemical_potentials_from_elements_at_0_K_eV": {"Nb": -0.73, "Hf": -3.76}, "in_equilibrium_with": ["solid NbO₂ from the Materials Project"]}, "unpaired_electrons": {"+1": 0, "0": 1, "-1": 2, "-2": 1}}, "bader_charges": {"method": "Bader's partition of r²SCAN's density in our DFT code, on VASP's structures and spins, in units of e. They are usually much smaller than formal charges.", "by_the_cell's_charge": {"+1": {"guest": 2.89, "atom_that_it_replaces": 2.73, "nearest_neighbours": [{"element": "O", "count": 7, "mean_charge": -1.31, "in_the_perfect_crystal": -1.37}]}, "0": {"guest": 2.52, "atom_that_it_replaces": 2.73, "nearest_neighbours": [{"element": "O", "count": 7, "mean_charge": -1.34, "in_the_perfect_crystal": -1.37}]}, "−1": {"guest": 2.11, "atom_that_it_replaces": 2.73, "nearest_neighbours": [{"element": "O", "count": 7, "mean_charge": -1.36, "in_the_perfect_crystal": -1.37}]}, "−2": {"guest": 1.89, "atom_that_it_replaces": 2.73, "nearest_neighbours": [{"element": "O", "count": 7, "mean_charge": -1.36, "in_the_perfect_crystal": -1.37}]}}}, "second_code": {"method": "Our DFT code repeated the stable states in r²SCAN as single points on VASP's structures and spins, with its own PAW files and its own energies of the elements. It then searched each for a lower electronic state, with the spin free and the atoms held. The structures, the band edges, any change in a larger supercell and any hydrogen-like estimate are taken from the first calculation, so those aren't checked.", "levels_above_valence_band": {"(+1/0)": {"VASP_eV": 3.78, "dft_eV": 3.84, "difference_as_percent_of_the_gap": 0.9}, "(0/−1)": {"VASP_eV": 4.39, "dft_eV": 4.46, "difference_as_percent_of_the_gap": 1.2}, "(−1/−2)": {"VASP_eV": 5.66, "dft_eV": 5.69, "difference_as_percent_of_the_gap": 0.5}}, "formation_energy_from_the_elements_in_mid_gap": {"dft_eV": 2.46, "difference_as_percent": -10.2}, "search_by_charge": {"+1": "It found no state more than 0.05 eV lower.", "0": "It found no state more than 0.05 eV lower.", "−1": "It found no state more than 0.05 eV lower.", "−2": "It found no state more than 0.05 eV lower."}}, "g0w0": {"method": "Our DFT code ran G₀W₀ from r²SCAN, without spin–orbit coupling, on the host's own cell, with a k-mesh of 3×3×3, and on the defect's closed shells, with the supercell's 72 sites and one k-point. A closed shell's quasiparticle gives the level with the atoms held, and our own code corrects that for the cell's size, taking its charge as a point. VASP's energy of the relaxation that follows is added where an electron leaves, and subtracted where one arrives. A level that takes several electrons at once is the mean of its steps. These levels weren't converged in the cell's size or checked against measurements, and a d or f level can depend strongly on the functional from which G₀W₀ starts.", "host's_gap_eV": 6.11, "levels": {"(+1/0)": {"r²SCAN's_level_as_percent_of_HSE06's_gap": 67, "G₀W₀'s_level_above_its_valence_band_eV": 3.82, "as_percent_of_its_gap": 63, "steps": [{"from_charge": 1, "to_charge": 0, "G₀W₀'s_level_with_the_atoms_held_eV": 4.65, "r²SCAN's_relaxation_energy_eV": 0.83}]}}}}, "HSE06": {"method": {"name": "HSE06 supercell at one k-point, with the atoms relaxed from where r²SCAN left them after a search in PBEsol, and corrected for its size, with r²SCAN's changes of energy in a larger supercell of 144 atoms", "program": "Our DFT code, after the semilocal runs in VASP 6.6.1, with our own scripts for the search, the relaxations and the size correction", "known_error": "As it's run here, against 33 measured levels of 4d and 5d metals on a site (21 in Si or Ge), this method was 0.12 eV off on average, or 10% of the gap (32% at worst), and mostly too high, where guessing mid-gap is 26% off. Any that it didn't find in the gap (6) count as at its edge. That passed our mark. As it's run here, 19 levels of single donors were 0.10 eV from measured ones on average, or 32% of their mean depth. It gave no value for 1 more, which may be the harder ones. The tests of the method as it's run here weren't blind: the calculation, and our rules for which values count, were refined after results on those cases had been seen, though nothing was fitted to them. With an earlier build of VASP, no larger supercell and the atoms held, a blind test missed our pass mark on 20 donors, whose depths were 0.13 eV from measured ones on average (59% of the mean depth)."}, "values": {"host_band_gap_eV": 5.72, "stable_charges": [1, 0, -1], "transition_levels": [{"charges": "+1/0", "above_valence_band_eV": 3.77, "below_conduction_band_eV": 1.96}, {"charges": "0/-1", "above_valence_band_eV": 4.53, "below_conduction_band_eV": 1.19}], "capture_of_a_carrier": {"charge_before": 0, "captures": "hole", "zero_phonon_line_eV": 3.77, "relaxation_energy_eV": 0.93, "mean_phonon_energy_meV": 80, "huang_rhys_factor": 11.6, "classical_barrier_to_nonradiative_capture_eV": 2.17, "emission_peak_if_radiative_eV": 2.84, "emission_width_at_300_K_eV": 0.67}}}, "DD-RSH-CAM": {"method": {"name": "DD-RSH-CAM supercell at one k-point, with the atoms relaxed from where r²SCAN left them after a search in PBEsol, and corrected for its size, with r²SCAN's changes of energy in a larger supercell of 144 atoms", "program": "Our DFT code, after the semilocal runs in VASP 6.6.1, with our own scripts for the search, the relaxations and the size correction", "known_error": "As it's run here, against 31 measured levels of 4d and 5d metals on a site (21 in Si or Ge), this method was 0.17 eV off on average, or 13% of the gap (32% at worst), and mostly too high, where guessing mid-gap is 25% off. Any that it didn't find in the gap (6) count as at its edge. That passed our mark. It gave no value for 2 more. As it's run here, 20 levels of single donors were 0.15 eV from measured ones on average, or 50% of their mean depth, and mostly too deep. The tests of the method as it's run here weren't blind: the calculation, and our rules for which values count, were refined after results on those cases had been seen, though nothing was fitted to them. With an earlier build of VASP, no larger supercell and the atoms held, a blind test missed our pass mark on 17 donors, whose depths were 0.19 eV from measured ones on average (79% of the mean depth)."}, "values": {"host_band_gap_eV": 6.84, "stable_charges": [1, 0, -1, -2], "transition_levels": [{"charges": "+1/0", "above_valence_band_eV": 4.35, "below_conduction_band_eV": 2.49}, {"charges": "0/-1", "above_valence_band_eV": 5.14, "below_conduction_band_eV": 1.71}, {"charges": "-1/-2", "above_valence_band_eV": 6.76, "below_conduction_band_eV": 0.08}], "capture_of_a_carrier": {"charge_before": 0, "captures": "hole", "zero_phonon_line_eV": 4.35, "relaxation_energy_eV": 1.0, "mean_phonon_energy_meV": 81, "huang_rhys_factor": 12.4, "classical_barrier_to_nonradiative_capture_eV": 2.79, "emission_peak_if_radiative_eV": 3.35, "emission_width_at_300_K_eV": 0.7}}}}, "formation_energy_from_the_elements_in_mid_gap": {"about": "The guest comes from its element at 0 K, and any atom that it replaces returns to its own, so no compound limits their chemical potentials. The Fermi level is in the middle of HSE06's gap, and each method has its own lowest charge there. The elements have r²SCAN's structures and magnetic orders in each method, but for weak moments and moves worth under 0.05 eV, and any change that r²SCAN found in a larger supercell is added in each. Unless it's noted otherwise, the r²SCAN and rev-vdW-DF2 values are VASP's, shifted by our DFT code's difference from it on single points in r²SCAN. The HSE06 value comes from the same code and supercells as its levels, with no dispersion forces. The rev-vdW-DF2 value comes from single points in VASP on r²SCAN's structures and spins, at each charge within 0.5 eV of the lowest in r²SCAN. HSE06's and rev-vdW-DF2's formation energies haven't been checked against measurements. HSE06's value rests on elemental Hf and Nb, and a hybrid is poorly suited to a metal with partly filled d bands. The shift of VASP's values is 0.28 eV downwards.", "r²SCAN": {"program": "VASP, shifted towards our DFT code", "charge": 1, "energy_eV": 2.46}, "HSE06": {"program": "our DFT code", "charge": 1, "energy_eV": 2.4, "by_charge_with_fermi_level_at_valence_band_top_eV": {"+1": -0.46, "0": 3.31, "−1": 7.84}}, "rev-vdW-DF2": {"program": "VASP, shifted towards our DFT code", "charge": 1, "energy_eV": 2.33}, "agreement": {"on_the_sign": "they agree", "spread_eV": 0.13, "spread_as_percent_of_the_mean_size": 5}}, "explaining_quantities": {"about": "These are for the first supercell, and the charges that came out stable, except those whose energy is only an estimate. Each functional relaxes from the last one's structure, and stops once it's predicted to gain under 8 meV more (16 in r²SCAN, after its first step), so distances may be a few hundredths of an Å off its own minimum, or still the last one's. One k-point can split bonds that should be equal, by as much as 6% for a soft centre in a narrow gap, and so a splitting of that size doesn't show a real distortion. A guest's move off its site may be false too. Orbitals are Kohn–Sham ones at the supercell's one k-point, which misses the band edges, and count from that functional's own valence-band top with no correction for the cell's charge, so they aren't transition levels. The nearest atoms needn't all be bonded.", "host_band_edges_on_r²SCAN's_structure_with_the_mean_potentials_aligned": {"r²SCAN": {"valence_band_top_eV": 0.0, "conduction_band_bottom_eV": 4.55}, "HSE06": {"valence_band_top_eV": -0.7, "conduction_band_bottom_eV": 4.98}}, "host_static_permittivity_in_r²SCAN_principal_values": [14.6, 18.2, 20.1], "r²SCAN": {"moments_and_shares": "within VASP's atomic spheres", "nearest_atoms_of_the_replaced_atom_Å": {"O": [2.04, 2.05, 2.13, 2.14, 2.16, 2.24, 2.25]}, "by_charge": {"+1": {"no_atom_moved_in_this_functional": true, "nearest_atoms_Å": {"O": [1.94, 1.97, 2.06, 2.07, 2.09, 2.2, 2.25]}, "guest_off_its_site_Å": 0.03, "largest_move_of_a_host_atom_Å": 0.09, "the_cell's_moment_μB": 0, "highest_filled_orbital": {"eV": -0.1, "percent_on_the_guest": 0}, "lowest_empty_orbital": {"eV": 3.39, "percent_on_the_guest": 75}}, "0": {"no_atom_moved_in_this_functional": true, "nearest_atoms_Å": {"O": [2.0, 2.04, 2.08, 2.14, 2.15, 2.24, 2.26]}, "guest_off_its_site_Å": 0.03, "largest_move_of_a_host_atom_Å": 0.05, "the_cell's_moment_μB": 1, "moment_on_the_guest_μB": 0.75, "highest_filled_orbital": {"eV": 3.15, "percent_on_the_guest": 76}, "lowest_empty_orbital": {"eV": 3.86, "percent_on_the_guest": 72}}, "-1": {"nearest_atoms_Å": {"O": [2.11, 2.13, 2.14, 2.22, 2.23, 2.26, 2.29]}, "guest_off_its_site_Å": 0.05, "largest_move_of_a_host_atom_Å": 0.12, "the_cell's_moment_μB": 2, "moment_on_the_guest_μB": 1.4, "highest_filled_orbital": {"eV": 3.47, "percent_on_the_guest": 76}, "lowest_empty_orbital": {"eV": 4.85, "percent_on_the_guest": 5}}, "-2": {"nearest_atoms_Å": {"O": [2.11, 2.14, 2.18, 2.25, 2.28, 2.28, 2.29]}, "guest_off_its_site_Å": 0.15, "largest_move_of_a_host_atom_Å": 0.29, "the_cell's_moment_μB": 1, "moment_on_the_guest_μB": 0.89, "highest_filled_orbital": {"eV": 4.32, "percent_on_the_guest": 41}, "lowest_empty_orbital": {"eV": 4.85, "percent_on_the_guest": 1}}}}, "HSE06": {"moments_and_shares": "Hirshfeld's and Voronoi's, in our DFT code", "nearest_atoms_of_the_replaced_atom_Å": {"O": [2.04, 2.05, 2.13, 2.14, 2.16, 2.24, 2.25]}, "by_charge": {"+1": {"nearest_atoms_Å": {"O": [1.92, 1.95, 2.05, 2.05, 2.07, 2.19, 2.24]}, "guest_off_its_site_Å": 0.04, "largest_move_of_a_host_atom_Å": 0.11, "the_cell's_moment_μB": 0, "highest_filled_orbital": {"eV": -0.09, "percent_on_the_guest": 0}, "lowest_empty_orbital": {"eV": 4.7, "percent_on_the_guest": 60}}, "0": {"nearest_atoms_Å": {"O": [2.0, 2.04, 2.06, 2.15, 2.15, 2.23, 2.25]}, "guest_off_its_site_Å": 0.04, "largest_move_of_a_host_atom_Å": 0.05, "the_cell's_moment_μB": 1, "moment_on_the_guest_μB": 0.77, "highest_filled_orbital": {"eV": 3.14, "percent_on_the_guest": 64}, "lowest_empty_orbital": {"eV": 5.16, "percent_on_the_guest": 57}}, "-1": {"nearest_atoms_Å": {"O": [2.1, 2.12, 2.13, 2.22, 2.22, 2.25, 2.28]}, "guest_off_its_site_Å": 0.05, "largest_move_of_a_host_atom_Å": 0.11, "the_cell's_moment_μB": 2, "moment_on_the_guest_μB": 1.49, "highest_filled_orbital": {"eV": 3.79, "percent_on_the_guest": 64}, "lowest_empty_orbital": {"eV": 6.03, "percent_on_the_guest": 0}}}}, "DD-RSH-CAM": {"moments_and_shares": "Hirshfeld's and Voronoi's, in our DFT code", "nearest_atoms_of_the_replaced_atom_Å": {"O": [2.05, 2.05, 2.13, 2.14, 2.15, 2.24, 2.25]}, "by_charge": {"+1": {"nearest_atoms_Å": {"O": [1.91, 1.94, 2.04, 2.04, 2.06, 2.19, 2.24]}, "guest_off_its_site_Å": 0.04, "largest_move_of_a_host_atom_Å": 0.12, "the_cell's_moment_μB": 0, "highest_filled_orbital": {"eV": -0.1, "percent_on_the_guest": 0}, "lowest_empty_orbital": {"eV": 5.86, "percent_on_the_guest": 60}}, "0": {"nearest_atoms_Å": {"O": [1.99, 2.03, 2.06, 2.14, 2.15, 2.24, 2.26]}, "guest_off_its_site_Å": 0.04, "largest_move_of_a_host_atom_Å": 0.05, "the_cell's_moment_μB": 1, "moment_on_the_guest_μB": 0.79, "highest_filled_orbital": {"eV": 3.14, "percent_on_the_guest": 65}, "lowest_empty_orbital": {"eV": 6.28, "percent_on_the_guest": 57}}, "-1": {"nearest_atoms_Å": {"O": [2.09, 2.12, 2.13, 2.22, 2.22, 2.25, 2.29]}, "guest_off_its_site_Å": 0.05, "largest_move_of_a_host_atom_Å": 0.1, "the_cell's_moment_μB": 2, "moment_on_the_guest_μB": 1.53, "highest_filled_orbital": {"eV": 3.84, "percent_on_the_guest": 66}, "lowest_empty_orbital": {"eV": 7.15, "percent_on_the_guest": 0}}, "-2": {"nearest_atoms_Å": {"O": [2.1, 2.15, 2.18, 2.26, 2.27, 2.29, 2.3]}, "guest_off_its_site_Å": 0.16, "largest_move_of_a_host_atom_Å": 0.3, "the_cell's_moment_μB": 1, "moment_on_the_guest_μB": 1.06, "highest_filled_orbital": {"eV": 5.38, "percent_on_the_guest": 32}, "lowest_empty_orbital": {"eV": 7.13, "percent_on_the_guest": 0}}}}}, "structure": {"host": {"relaxed_in": "r²SCAN", "relaxed_by": "our DFT code", "cell": {"a": 5.113, "b": 5.182, "c": 5.295, "beta": 99.47}, "sites": [["Hf", "4e", 0.2237, 0.0419, 0.2917], ["O", "4e", 0.052, 0.7423, 0.5215], ["O", "4e", 0.4299, 0.1661, 0.6561]], "starting_structure": "a measured one from the Crystallography Open Database"}, "defect_in_r²SCAN": {"supercell_vectors_Å": [[5.978, -5.182, -5.23], [5.978, 5.182, -5.23], [3.385, 0.0, 10.441]], "the_16_nearest_atoms_from_the_guest_by_charge_Å": {"+1": [["O", 1.13, 1.42, -0.67], ["O", 1.62, -1.08, 0.27], ["O", -0.63, -1.44, -1.33], ["O", 0.69, 0.6, 1.86], ["O", -1.54, 1.06, 0.94], ["O", -1.13, 1.0, -1.6], ["O", -1.08, -1.56, 1.22], ["Hf", 2.45, -0.45, 2.2], ["Hf", 0.4, 2.14, -2.62], ["Hf", -0.45, 2.15, 2.62], ["Hf", -2.25, 2.58, -0.43], ["Hf", -2.24, -2.62, -0.41], ["Hf", -2.68, -0.48, 2.2], ["Hf", -1.81, -0.45, -3.04], ["O", -3.42, -1.12, 0.32], ["O", 2.13, -1.96, -2.32]], "0": [["O", 1.16, 1.46, -0.74], ["O", 1.68, -1.13, 0.27], ["O", 0.71, 0.6, 1.86], ["O", -0.61, -1.49, -1.42], ["O", -1.58, 1.09, 0.97], ["O", -1.13, 1.02, -1.64], ["O", -1.08, -1.58, 1.2], ["Hf", 2.46, -0.46, 2.15], ["Hf", -0.45, 2.14, 2.6], ["Hf", 0.43, 2.13, -2.63], ["Hf", -2.22, 2.56, -0.45], ["Hf", -2.2, -2.59, -0.44], ["Hf", -2.65, -0.46, 2.16], ["Hf", -1.78, -0.46, -3.06], ["O", -3.41, -1.11, 0.28], ["O", 1.28, -1.96, 2.88]], "-1": [["O", 1.78, -1.09, 0.26], ["O", 1.24, 1.56, -0.76], ["O", 0.78, 0.67, 1.88], ["O", -0.61, -1.53, -1.49], ["O", -1.62, 1.14, 1.02], ["O", -1.06, -1.59, 1.19], ["O", -1.14, 1.06, -1.68], ["Hf", 2.49, -0.43, 2.12], ["Hf", -2.15, 2.57, -0.45], ["Hf", -2.15, -2.56, -0.46], ["Hf", -0.39, 2.15, 2.59], ["Hf", -2.59, -0.42, 2.15], ["Hf", 0.5, 2.13, -2.61], ["O", -3.36, -1.09, 0.27], ["Hf", -1.73, -0.44, -3.07], ["O", 1.33, -1.94, 2.87]], "-2": [["O", 0.82, 0.57, 1.86], ["O", 1.33, 1.46, -0.82], ["O", 1.85, -1.14, 0.2], ["O", -0.96, -1.69, 1.13], ["O", -1.7, 1.08, 1.05], ["O", -0.54, -1.6, -1.54], ["O", -1.08, 0.99, -1.75], ["Hf", -2.03, 2.46, -0.48], ["Hf", -0.35, 2.07, 2.53], ["Hf", -2.51, -0.51, 2.1], ["Hf", 2.55, -0.51, 2.06], ["Hf", -2.08, -2.64, -0.5], ["Hf", 0.57, 2.05, -2.65], ["O", -3.3, -1.18, 0.23], ["Hf", -1.65, -0.52, -3.11], ["O", 1.4, -2.02, 2.83]]}}}, "notes": {"on all the methods": ["Charges from +1 to −3 were calculated, in a supercell of 72 atoms whose images lie 9.5 Å apart. There, at one mean-value k-point, away from Γ, VASP relaxed 68 defect structures with PBEsol, and then, with r²SCAN, the best at each charge that the defect held. A relaxation stops, often at its first step in the second functional, once it is predicted to gain under 4 meV more in the first or 8 meV in the second (16 after its first step), and that gain is counted. One that runs out of steps may have up to 50 meV left. The size correction (after Kumagai and Oba) uses a static permittivity of 15 to 20 by axis. Of the structures in PBEsol, 28 began from random distortions, at charges of +1, 0, −1, −2 and −3. Where PBEsol left other forms near the best there, the lowest few were relaxed in r²SCAN too. That stage found no clearly lower state that is counted.", "Only the nearest neighbours are listed, so longer bonds may be left out.", "Every value leaves out spin–orbit coupling, which in r²SCAN hardly changes the host's gap.", "The host was relaxed with its symmetry kept. On a coarser k-mesh that both codes took, VASP's gap with the supercell's PAW files differs from our DFT code's in HSE06 by −0.087 eV (−1.5%), and in DD-RSH-CAM by −0.165 eV (−2.4%). The conduction-band bottom is set by our DFT code's gap, so depths below it from VASP's cells would change by as much against VASP's own.", "DD-RSH-CAM's share of exact exchange comes from the electronic permittivity in r²SCAN, and wasn't made self-consistent. Fitted to the screening in the random-phase approximation on r²SCAN's bands, its inverse range is 1.51 Å⁻¹.", "The search can still miss a lower structure. In 91 settled defects of a random sample, twelve further random starting structures at each charge that they held lowered the least energy at some Fermi level by over 0.1 eV in 11, in r²SCAN's first supercell. The median of those falls was 0.4 eV (17% of the gap), and the largest 1.9 eV. Counting unstable charges too, 27 of 424 states fell by over 0.1 eV. This record's values include no such further random structures.", "To scale any error here, 0.1 eV is 1.8% of this crystal's gap in HSE06. The tests and other runs of ours that the methods' notes cite mostly used earlier builds of the programs."], "on r²SCAN": ["Aligned by the mean electrostatic potential, HSE06's valence-band top lies 0.70 eV below r²SCAN's, and its conduction-band bottom 0.43 eV above r²SCAN's, whose gap is 4.55 eV with the supercell's settings. Unless it is said below, a deep level stays put while those edges move, so its depth changes by that edge's shift.", "With r²SCAN, VASP also relaxed the states that are stable or nearly so in a larger supercell, of 144 atoms whose images lie 12.4 Å apart, and corrected them likewise. That changed their energies by 0.00 eV at +1, 0.00 eV at 0, +0.01 eV at −1, −0.02 eV at −2 and −0.04 eV at −3. The results include those changes, while the structures and the relaxation that follows a capture are the first cell's. Any other charge takes the change of the nearest one that was repeated.", "At a charge of +1, it has 7 O at 1.94 to 2.25 Å, where Hf had 7 O at 2.04 to 2.25 Å. At a charge of 0, with one unpaired electron and 88% of the atoms' spin on one Nb, it has 7 O at 2.00 to 2.26 Å, where Hf had 7 O at 2.04 to 2.25 Å. At a charge of −1, with two unpaired electrons and 85% of the atoms' spin on one Nb, it has 7 O at 2.11 to 2.29 Å, where Hf had 7 O at 2.04 to 2.25 Å. At a charge of −2, with one unpaired electron and 81% of the atoms' spin on one Nb, it has 7 O at 2.11 to 2.29 Å, where Hf had 7 O at 2.04 to 2.25 Å.", "Of that relaxation, 0.34 eV is the correction for the cell's size, mostly for the ions' polarisation beyond it. The motion and its forces are only those within the cell. By the forces that set off that motion, the phonons' mean energy is 76 meV, and so the Huang–Rhys factor is 10. That makes the band 0.57 eV wide at half its height in the cold, and 0.60 eV at 300 K. The two states' parabolas cross 2.9 eV up, which is the classical barrier to capture without light. Any error in HSE06's gap passes into these energies. Stiff modes rule the phonons' mean energy, so the Huang–Rhys factor is a lower bound. This isn't the light of a transition within Nb's own d or f shells, which wasn't calculated. The hole is taken from its band's edge, though by this method it first traps itself in this crystal, by 0.40 eV, which would lower the zero-phonon line by as much. In our tests of an earlier version of this method in GaN, emission peaks were 0.15 to 0.9 eV too low, or 4 to 26% of its gap.", "Where Nb has a partly filled d or f shell, its levels are less sure, since r²SCAN misplaces such a shell. That near the conduction-band bottom, and at so high a charge, (−1/−2) may not lie in the gap at all, given the error of the correction for the cell's size.", "O₂ is taken as no richer than at 1000 K and 1 bar, and all else is at 0 K. With the Fermi level less than 3.41 eV above the valence-band top, or less than 0.92 eV below the conduction-band bottom, its energy is below zero, so it would form until it had pushed the Fermi level back.", "At a charge of −3, where it isn't stable, the last carriers may be the band's own, which only so small a cell holds near the defect. The level (−1/−2) lies inside r²SCAN's own conduction band, and would leave the gap if it moved with that edge to HSE06's. HSE06 often makes so wide a gap too narrow, by a few tenths of an eV or, in the widest, by over 2 eV, so levels may lie further from one edge or both than is given, and one just inside the true gap may be missed. The edges' error also passes into the formation energies of charged states, and of those with a shallow or localised carrier.", "The chemical potentials rest on energies at 0 K in r²SCAN, by our DFT code, of the elements, the host and any competing phases, each relaxed within its symmetry and searched for lower magnetic states in small cells. Those phases were picked from lists of known and predicted crystals by earlier calculations and learned potentials' estimates, so one may have been missed. Unmeasured cells that seem to be only the host with a little of the guest weren't counted.", "The formation energy depends only on the difference between the two chemical potentials, and other pairs may give the same."], "on HSE06": ["Our DFT code then relaxed the perfect cell and five of the defect's structures in HSE06, on the same lattice. The perfect cell's atoms hardly moved. The valence-band top and the gap of 5.72 eV are HSE06's by our DFT code for the crystal's own cell, whose atoms were relaxed likewise, but on a k-mesh and with its symmetry kept. That widened the gap by 0.04 eV.", "At each structure's end our DFT code searched for a lower electronic state, with the net spin free. The atoms were held in that search, so it can miss a state that is lower only once they have moved. For the states that count it found none more than 0.03 eV lower.", "With r²SCAN, VASP also relaxed the states that are stable or nearly so in a larger supercell, of 144 atoms whose images lie 12.4 Å apart, and corrected them likewise. That changed their energies by 0.00 eV at +1, 0.00 eV at 0, +0.01 eV at −1, −0.02 eV at −2 and −0.04 eV at −3. HSE06 wasn't run in that cell, and its energies at those charges are given the same changes. Any other charge takes the change of the nearest one that was repeated.", "As the Fermi level rises through the gap, the defect's charge goes from +1 to 0, then −1. (+1/0) lies 3.77 eV above the valence-band top and 1.96 eV below the conduction-band bottom. (0/−1) lies 4.53 eV above the valence-band top and 1.19 eV below the conduction-band bottom.", "At a charge of +1, it has 7 O at 1.92 to 2.24 Å, where Hf had 7 O at 2.04 to 2.24 Å. At a charge of 0, with one unpaired electron and 77% of the atoms' spin on one Nb, it has 7 O at 2.00 to 2.25 Å, where Hf had 7 O at 2.04 to 2.24 Å. At a charge of −1, with two unpaired electrons and 75% of the atoms' spin on one Nb, it has 7 O at 2.10 to 2.28 Å, where Hf had 7 O at 2.04 to 2.24 Å.", "The defect's own relaxation in HSE06 gained 0.02 eV at +1, 0.01 eV at 0, 0.01 eV at −1, 0.01 eV at −2 and 0.02 eV at −3.", "At a charge of 0 the defect can capture a hole from the valence-band top, which frees 3.77 eV. The atoms then move, by 1.4 amu^½ Å in mass-weighted distance, and give 0.93 eV to phonons, so the emission peaks at 2.84 eV. Of that relaxation, 0.36 eV is the correction for the cell's size, mostly for the ions' polarisation beyond it. The motion and its forces are only those within the cell. By the forces that set off that motion, the phonons' mean energy is 80 meV, and so the Huang–Rhys factor is 12. That makes the band 0.64 eV wide at half its height in the cold, and 0.67 eV at 300 K. The two states' parabolas cross 2.2 eV up, which is the classical barrier to capture without light. Any error in HSE06's gap passes into these energies. Stiff modes rule the phonons' mean energy, so the Huang–Rhys factor is a lower bound. This isn't the light of a transition within Nb's own d or f shells, which wasn't calculated. This hybrid's light, as it's calculated here, wasn't checked against measurement.", "Where Nb has a partly filled d or f shell, its levels are less sure, since its starting structures and spins come from semilocal functionals, and a hybrid too can misplace such a shell.", "HSE06 often makes so wide a gap too narrow, by a few tenths of an eV or, in the widest, by over 2 eV, so levels may lie further from one edge or both than is given, and one just inside the true gap may be missed."], "on DD-RSH-CAM": ["Our DFT code then relaxed the perfect cell and five of the defect's structures in DD-RSH-CAM, on the same lattice. The perfect cell's atoms moved by up to 0.02 Å, which gained 0.04 eV, and the defect's structures were given the same moves beforehand. The valence-band top and the gap of 6.84 eV are DD-RSH-CAM's by our DFT code for the crystal's own cell, whose atoms were relaxed likewise, but on a k-mesh and with its symmetry kept. That widened the gap by 0.09 eV. DD-RSH-CAM's share of exact exchange falls from 100% at short range to 22% at long range, which is the inverse of the crystal's electronic permittivity, and is half way between at 0.3 Å. Where a band edge is made of d levels whose shell isn't full, DD-RSH-CAM's gap can be far too wide: by 1 to 3 eV in the monoxides from MnO to NiO (Liu et al., 2020, J. Phys.: Condens. Matter 32, 015502). In our tests it is 0.7 eV too wide in TiO₂, whose shell is empty, and in LiCoO₂, whose cobalt has no moment, it is 6.5 eV where HSE06 gives 4.2.", "At each structure's end our DFT code searched for a lower electronic state, with the net spin free. The atoms were held in that search, so it can miss a state that is lower only once they have moved. For the states that count it found none more than 0.03 eV lower.", "With r²SCAN, VASP also relaxed the states that are stable or nearly so in a larger supercell, of 144 atoms whose images lie 12.4 Å apart, and corrected them likewise. That changed their energies by 0.00 eV at +1, 0.00 eV at 0, +0.01 eV at −1, −0.02 eV at −2 and −0.04 eV at −3. DD-RSH-CAM wasn't run in that cell, and its energies at those charges are given the same changes. Any other charge takes the change of the nearest one that was repeated.", "As the Fermi level rises through the gap, the defect's charge goes from +1 to 0, then −1, then −2. (+1/0) lies 4.35 eV above the valence-band top and 2.49 eV below the conduction-band bottom. (0/−1) lies 5.14 eV above the valence-band top and 1.71 eV below the conduction-band bottom. (−1/−2) lies 6.76 eV above the valence-band top and 0.08 eV below the conduction-band bottom.", "That puts (+1/0) 1.90 eV, (0/−1) 1.29 eV and (−1/−2) 0.03 eV below HSE06's conduction-band bottom.", "At a charge of +1, it has 7 O at 1.91 to 2.24 Å, where Hf had 7 O at 2.04 to 2.25 Å. At a charge of 0, with one unpaired electron and 79% of the atoms' spin on one Nb, it has 7 O at 1.99 to 2.26 Å, where Hf had 7 O at 2.04 to 2.25 Å. At a charge of −1, with two unpaired electrons and 77% of the atoms' spin on one Nb, it has 7 O at 2.09 to 2.29 Å, where Hf had 7 O at 2.04 to 2.25 Å. At a charge of −2, with one unpaired electron and 73% of the atoms' spin on one Nb, it has 7 O at 2.10 to 2.30 Å, where Hf had 7 O at 2.04 to 2.25 Å.", "The defect's own relaxation in DD-RSH-CAM gained 0.04 eV at +1, 0.01 eV at 0, 0.01 eV at −1, 0.02 eV at −2 and 0.05 eV at −3.", "At a charge of 0 the defect can capture a hole from the valence-band top, which frees 4.35 eV. The atoms then move, by 1.4 amu^½ Å in mass-weighted distance, and give 1.00 eV to phonons, so the emission peaks at 3.35 eV. Of that relaxation, 0.37 eV is the correction for the cell's size, mostly for the ions' polarisation beyond it. The motion and its forces are only those within the cell. By the forces that set off that motion, the phonons' mean energy is 81 meV, and so the Huang–Rhys factor is 12. That makes the band 0.67 eV wide at half its height in the cold, and 0.70 eV at 300 K. The two states' parabolas cross 2.8 eV up, which is the classical barrier to capture without light. Any error in DD-RSH-CAM's gap passes into these energies. Stiff modes rule the phonons' mean energy, so the Huang–Rhys factor is a lower bound. This isn't the light of a transition within Nb's own d or f shells, which wasn't calculated. This hybrid's light, as it's calculated here, wasn't checked against measurement.", "Where Nb has a partly filled d or f shell, its levels are less sure, since its starting structures and spins come from semilocal functionals, and a hybrid too can misplace such a shell. That near the conduction-band bottom, and at so high a charge, (−1/−2) may not lie in the gap at all, given the error of the correction for the cell's size."]}, "run_times": ["HSE06 single point, with a search for lower states, in our DFT code (72 atoms): 380 s on 8 vCPUs (AMD EPYC).", "HSE06 relaxation, with a search for lower states, in our DFT code (72 atoms): 234 s on 8 vCPUs (AMD EPYC).", "HSE06 band edges of the host in our DFT code (12 atoms): 18 s on 16 vCPUs (AMD EPYC).", "HSE06 relaxation of the host's own cell in our DFT code (12 atoms): 77 s on 8 vCPUs (AMD EPYC).", "HSE06 band edges of the host in our DFT code (12 atoms): 34 s on 8 vCPUs (AMD EPYC).", "HSE06 relaxation, with a search for lower states, in our DFT code, 5 runs (72 atoms): 22 to 37 s each on one H200.", "DD-RSH-CAM single point, with a search for lower states, in our DFT code (72 atoms): 658 s on 8 vCPUs (AMD EPYC).", "DD-RSH-CAM relaxation, with a search for lower states, in our DFT code (72 atoms): 457 s on 8 vCPUs (AMD EPYC).", "DD-RSH-CAM band edges of the host in our DFT code (12 atoms): 44 s on 16 vCPUs (AMD EPYC).", "DD-RSH-CAM relaxation of the host's own cell in our DFT code (12 atoms): 110 s on 8 vCPUs (AMD EPYC).", "DD-RSH-CAM band edges of the host in our DFT code (12 atoms): 155 s on 8 vCPUs (Intel Xeon).", "DD-RSH-CAM relaxation, with a search for lower states, in our DFT code, 5 runs (72 atoms): 31 to 67 s each on one H200.", "HSE06 single point, with a search for lower states, in our DFT code (72 atoms): 17 s on one H200.", "DD-RSH-CAM single point, with a search for lower states, in our DFT code (72 atoms): 16 s on one H200.", "HSE06 single point of a reference in our DFT code, 2 runs (1 to 2 atoms): 20 to 61 s each on 8 vCPUs (AMD EPYC).", "r²SCAN single point, with a search for lower states, in our DFT code, 5 runs (72 atoms): 57 to 122 s each on 8 vCPUs (AMD EPYC, Intel Xeon).", "r²SCAN single point of a reference in our DFT code, 2 runs (1 to 2 atoms): 5 to 7 s each on 8 vCPUs (AMD EPYC).", "G₀W₀ of the host in our DFT code (12 atoms): 7 s on 32 vCPUs (AMD EPYC).", "G₀W₀ of a doped supercell in our DFT code (72 atoms): 76 s on 16 vCPUs (AMD EPYC)."]}